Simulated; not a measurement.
{"formula": "LaTb3Cr4O12", "space_group": "Pm", "property": "magnetic ground state among collinear orders", "method": {"name": "r²SCAN+U (U = 1 eV on Cr)", "program": "our DFT code", "known_error": "On oxides and halides with a U in our tests, it told rightly whether a magnet has a net moment or is an antiferromagnet in 158 of 184, missed measured ordered moments by 0.3 μB on average, and gave an order to 10 of 11 that really have none. Its competing phases and elements may have used any of our builds. Put on one zero, their energies agreed within 0.13 meV per atom in nine of ten, but about one magnetic run in fifty ended in another state."}, "notes": ["The moments are spins alone, and a site's is that within a sphere whose radius is about 0.4 of its atom's shortest bond.", "A label such as Cr1 counts that element's sites, in the structure's order.", "Tb is calculated as trivalent, with its 4f electrons held in the core, so their moment and levels are left out. Its PAW file is pslibrary's, regenerated with an added f projector that was set by agreement with VASP.", "Tb's filled 4f level can really lie above the anions' bands, and narrow the gap greatly.", "In our tests on oxides, the gap in r²SCAN with a U missed measured ones by 0.5 eV on average, and was about as often too wide as too narrow."], "caution": "Some of these results are doubtful; see the notes after them.", "values": {"magnetic_order_without_4f_moments": "antiferromagnetic", "kind_of_order_is_decided_in_this_method": true, "net_moment_without_4f_moments_μB_per_formula_unit": 0.0, "site_moments_without_4f_moments_μB": {"Cr1": [2.36, -2.36], "Cr2": [2.37, -2.37]}, "list_of_orders": [{"order": "the ground state's order (spins opposed in all of the Cr1–Cr1 pairs at 3.75 Å, all of the Cr2–Cr2 pairs at 3.77 Å, all of the Cr1–Cr2 pairs at 3.82 Å, all at 3.84 Å and all of the Cr2–Cr2 pairs at 3.87 Å)", "energy_meV_per_magnetic_atom": -32}, {"order": "spins opposed in none of the Cr1–Cr1 pairs at 3.75 Å, none of the Cr2–Cr2 pairs at 3.77 Å, all of the Cr1–Cr2 pairs at 3.82 Å, all at 3.84 Å and all of the Cr2–Cr2 pairs at 3.87 Å", "energy_meV_per_magnetic_atom": -29}, {"order": "spins opposed in all of the Cr1–Cr1 pairs at 3.75 Å, all of the Cr2–Cr2 pairs at 3.77 Å, all of the Cr1–Cr2 pairs at 3.82 Å, all at 3.84 Å and none of the Cr2–Cr2 pairs at 3.87 Å", "energy_meV_per_magnetic_atom": -25}, {"order": "parallel spins", "energy_meV_per_magnetic_atom": 0}]}, "structure": {"cell": {"a": 5.327, "b": 7.63, "c": 5.529, "beta": 90.06}, "sites": [["La", "1a", -0.0005, 0, -0.0026], ["Tb", "1a", 0.4734, 0, 0.5101], ["Tb", "1b", 0.5053, 0.5, 0.3905], ["Tb", "1b", 0.974, 0.5, 0.8858], ["Cr", "2c", 0.4889, 0.2539, 0.9511], ["Cr", "2c", 0.9916, 0.2531, 0.4492], ["O", "1a", 0.5633, 0, 0.9182], ["O", "1a", 0.89, 0, 0.436], ["O", "1b", 0.091, 0.5, 0.4796], ["O", "1b", 0.3873, 0.5, 0.9857], ["O", "2c", 0.1963, 0.2091, 0.7408], ["O", "2c", 0.2978, 0.2034, 0.2547], ["O", "2c", 0.6936, 0.3046, 0.6558], ["O", "2c", 0.7901, 0.3054, 0.1529]], "relaxed_in": "r²SCAN+U (U = 1 eV on Cr)", "starting_structure": "a guess, made by putting other elements into another crystal's structure, and relaxing or resizing it with learned potentials"}, "ground_state": {"method": "r²SCAN+U", "program": "our DFT code", "energy_above_hull_meV_per_atom": 12}, "notes_on_the_results": {"notes": ["By their coarse meshes of k-points, the list's energies can be several meV off.", "Spins are opposed in all of the Cr1–Cr1 pairs at 3.76 Å and in all of the Cr2–Cr2 pairs at 3.77 Å. The spins form alternating (011) layers, 2.2 Å apart. The pairs that O bridges at over 140° are Cr–O–Cr at 3.76 to 3.87 Å (146 to 155°), all opposed.", "This is the lowest state found from 35 collinear starts. The list's distances and energies, per Cr, are from rougher runs with fewer k-points, on the structure relaxed from parallel spins. With the two compared states relaxed and with the full k-points, this state lies 34 meV per Cr below parallel spins. The list leaves out further states, from −24 up."]}}